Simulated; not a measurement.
{"formula": "La11V4O26", "space_group": "P-1", "property": "relaxed structure and formation energy", "method": {"name": "r²SCAN+U (U = 1 eV on V)", "program": "dft", "known_error": "On oxides and halides with a U in our tests, it missed measured formation enthalpies by 0.03 eV per atom and volumes by 1% on average. Its competing phases and elements may have used any of our builds. Put on one zero, their energies agreed within 0.13 meV per atom in nine of ten, but about one magnetic run in fifty ended in another state."}, "notes": ["A learned potential took the relaxation's first steps, and DFT finished it. No distortion of lower symmetry was looked for, except any that an order of spins or orbitals brings, so the crystal may be unstable against one.", "The hull is built from a list of measured and predicted phases of these elements, in the same method. Most of those were relaxed by a learned potential and then loosely by DFT, which in a few left the potential's cell as it was.", "The energies of the metals with a U, and of O₂, F₂ and Cl₂, each have a shift that is fitted to measured formation enthalpies.", "The states at the Fermi level are averaged over about 0.1 eV.", "A label such as La1 counts that element's sites, in the structure's order.", "The formation energy is relative to double hcp La, V's fitted energy and O₂'s fitted energy.", "Our list of phases has no other structure of this formula, so none was compared.", "r²SCAN+U can choose the wrong magnetic order, or give one to a crystal that really has none.", "A U can give moments to a compound with one d electron that really has none, as it does the metal SrVO₃, and VO₂, whose ions really pair."], "caution": "Some of these results are doubtful; see the notes after them.", "values": {"formation_energy_eV_per_atom": -3.459, "energy_above_hull_meV_per_atom": 0, "band_gap_eV": 0.0, "states_at_fermi_level_per_eV_per_atom": 0.22, "unenhanced_sommerfeld_coefficient_mJ_per_K2_per_mol_of_atoms": 0.52, "density_g_per_cm3": 5.43, "volume_Å3_per_atom": 16.03, "magnetic_order": "ferromagnetic", "kind_of_order_is_decided_in_this_method": false, "net_moment_μB_per_formula_unit": 1.0, "dimensions_of_bonding": 3, "is_polar": false, "nearest_neighbours_Å": {"V–O": 1.69, "La–O": 2.29}, "neighbours": {"La1": "8 O (6 at 2.41 to 2.54 and 2 at 3.15 Å)", "La2": "8 O at 2.39 to 2.93 Å [distorted LaO₈ cube]", "La3, La4 and La5": "7 O at 2.29 to 2.79 Å [more O from 3.20 Å]", "La6": "7 O at 2.35 to 2.69 Å", "V1": "4 O (1 at 1.71, 2 at 1.76 and 1 at 1.77 Å) [VO₄ tetrahedron, angles 97 to 123°]", "V2": "4 O at 1.69 to 1.74 Å [VO₄ tetrahedron, angles 101 to 115°]", "O1": "4 La at 2.40 to 2.60 Å", "O2": "1 V at 1.71 Å and 2 La at 2.56 and 2.93 Å", "O3, O9 and O10": "1 V at 1.69 to 1.73 Å and 2 La at 2.53 to 2.79 Å", "O4, O5 and O6": "1 V at 1.74 to 1.76 Å and 3 La at 2.45 to 2.78 Å", "O7 and O12": "4 La at 2.32 to 2.47 Å", "O8": "1 V at 1.77 Å and 3 La (1 at 2.53, 1 at 2.72 and 1 at 3.15 Å)", "O11 and O13": "4 La at 2.29 to 2.53 Å"}, "shortest_distances_of_other_pairs_Å": {"La–V": 3.43, "La–La": 3.67}, "lowest_mixture_of_other_formulas": [{"formula": "LaVO4", "space_group": "I4_1/amd", "share_of_atoms": 0.512, "formation_energy_eV_per_atom": -3.215, "structure_is_from": "the Materials Project"}, {"formula": "La2O3", "space_group": "P-3m1", "share_of_atoms": 0.427, "formation_energy_eV_per_atom": -3.771, "structure_is_from": "the Materials Project"}, {"formula": "LaVO3", "space_group": "Pnma", "share_of_atoms": 0.061, "formation_energy_eV_per_atom": -3.264}], "energy_above_that_mixture_meV_per_atom": -3}, "structure": {"cell": {"a": 7.085, "b": 10.19, "c": 10.285, "alpha": 77.72, "beta": 71.59, "gamma": 69.95}, "sites": [["La", "1a", 0, 0, 0], ["La", "2i", 0.0885, 0.6545, 0.8397], ["La", "2i", 0.2199, 0.0156, 0.5951], ["La", "2i", 0.3238, 0.3635, 0.3412], ["La", "2i", 0.3766, 0.0291, 0.1934], ["La", "2i", 0.48, 0.6694, 0.0464], ["V", "2i", 0.0985, 0.318, 0.8075], ["V", "2i", 0.2219, 0.7276, 0.4567], ["O", "2i", 0.0152, 0.9058, 0.7995], ["O", "2i", 0.0188, 0.4627, 0.6963], ["O", "2i", 0.0308, 0.2704, 0.4989], ["O", "2i", 0.103, 0.7355, 0.0642], ["O", "2i", 0.1746, 0.392, 0.9158], ["O", "2i", 0.196, 0.9056, 0.406], ["O", "2i", 0.2663, 0.2736, 0.1684], ["O", "2i", 0.2684, 0.1552, 0.7519], ["O", "2i", 0.3238, 0.6841, 0.5974], ["O", "2i", 0.3607, 0.6311, 0.3242], ["O", "2i", 0.3619, 0.9199, 0.0095], ["O", "2i", 0.443, 0.5797, 0.8663], ["O", "2i", 0.4503, 0.1078, 0.3851]], "relaxed_in": "r²SCAN+U (U = 1 eV on V)", "before_relaxation": {"source": "a calculated one from the Materials Project", "space_group": "P-1", "cell": {"a": 7.117, "b": 10.29, "c": 10.367, "alpha": 77.29, "beta": 71.42, "gamma": 69.79}, "sites": [["La", "1a", 0, 0, 0], ["La", "2i", 0.0904, 0.6572, 0.8429], ["La", "2i", 0.2213, 0.0149, 0.5949], ["La", "2i", 0.3225, 0.3613, 0.339], ["La", "2i", 0.3764, 0.03, 0.1922], ["La", "2i", 0.481, 0.6688, 0.0467], ["V", "2i", 0.0996, 0.3174, 0.8051], ["V", "2i", 0.2234, 0.7282, 0.4576], ["O", "2i", 0.0163, 0.9063, 0.8012], ["O", "2i", 0.0165, 0.4615, 0.6908], ["O", "2i", 0.0347, 0.2667, 0.4983], ["O", "2i", 0.1045, 0.7363, 0.0626], ["O", "2i", 0.1757, 0.3943, 0.9131], ["O", "2i", 0.1988, 0.9079, 0.4054], ["O", "2i", 0.2634, 0.2735, 0.1675], ["O", "2i", 0.2693, 0.1514, 0.752], ["O", "2i", 0.3249, 0.6845, 0.6009], ["O", "2i", 0.3632, 0.6314, 0.3238], ["O", "2i", 0.3635, 0.9184, 0.0109], ["O", "2i", 0.4455, 0.5799, 0.8674], ["O", "2i", 0.4509, 0.1075, 0.384]]}}, "notes_on_the_results": {"notes": ["Through its 7 to 8 O, each La shares edges with 6 to 10 La and 0 to 2 V, and corners with 0 to 2 La and 0 to 4 V. Through its 4 O, V1 shares edges with 3 La, and corners with 5 La. Through its 4 O, V2 shares an edge with 1 La, and corners with 7 La.", "The LaVO₄ in the mixture lies 10 meV per atom below a measured form, which is in space group P2_1/c (COD 2300278).", "The relaxed crystal is itself among the listed phases, one from the Materials Project, and the Materials Project or the COD lists a sample in its space group.", "The magnetic order is undecided, since the lowest states are too close to rank with confidence.", "Occupations of the d shells' natural orbitals, out of 1 for each spin, with U = 1 eV on V: V1, majority 0.64, 0.35, 0.34, 0.30, 0.27 and minority 0.33, 0.32, 0.29, 0.24, 0.19; V2, 0.36, 0.35 × 2, 0.29, 0.28 in both spins.", "The electrons with a U may settle in several states, and this is the lowest that a search found in this cell.", "Any gap is under 0.05 eV. Its Fermi level lies less than 0.1 eV above a gap of about 2.6 eV, with 1 electron between them for every 41 atoms, and less than 0.1 eV below a gap of about 0.7 eV, with 1 hole between them for every 41 atoms. A functional without exact exchange, or a high symmetry, can spread out a carrier that the real crystal traps.", "The crystal comes out as a metal with its U, which suits insulators: a U favours moments, and an order of charges or orbitals that would open a gap can be missed."]}, "run_times": {"relaxation_and_ground_state": ["The learned potential PET-OMat, first guess at the structure, which DFT may not use (41 atoms): 16 s on 4 vCPUs (Intel Xeon).", "r²SCAN+U single point, 3 runs (41 atoms, spin-polarised): from 31 s (12 k-points, light settings) to 56 s (18 k-points) on 4 vCPUs, summing to 2.0 min.", "r²SCAN+U single point, 15 runs: from 13 s (41 atoms, 48 k-points, light settings) to 5.8 min (82 atoms, 72 k-points, spin-polarised) on 16 vCPUs, summing to 26 min.", "r²SCAN+U search for the lowest filling of the orbitals, 2 runs (41 atoms, 4 k-points, spin-polarised, light settings): 43 s to 26 min each on 4 vCPUs.", "r²SCAN+U relaxation (41 atoms, 72 k-points, spin-polarised, 8 steps): 4.3 min on 16 vCPUs (Intel Xeon).", "r²SCAN+U single point with band energies, 2 runs (41 atoms, 144 k-points, spin-polarised): 3.2 min (bands at 61 k-points) and 4.5 min (bands at 227 k-points) on 16 vCPUs (AMD EPYC).", "Together these used 12 vCPU-hours."]}}